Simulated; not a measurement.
{"formula": "Ag6HgF12", "space_group": "R-3", "property": "band gap", "method": {"name": "HSE06, without phonons or spin–orbit coupling", "program": "dft", "known_error": "In our tests HSE06 and r²SCAN disagreed on which magnets are half-metals, as on Co₂MnSi and Co₂FeSi, and we have no test of one spin's gap against measurement."}, "notes": ["HSE06 exaggerates a metal's splitting of the spins, and can make a half-metal of one that really has no such gap, or no moments.", "The calculation keeps the crystal's symmetry, so it could miss a gap that needs orbitals or charges to order, or atoms to pair.", "The remaining notes are on the crystal's structure and ground state.", "Without a U, r²SCAN can turn an insulating oxide or halide with moments into a metal.", "r²SCAN can give a metal moments that are too large, or that the real one lacks, and can choose the wrong order."], "structure": {"cell": {"a": 10.409, "c": 9.156}, "sites": [["Ag", "18f", 0.0465, 0.2543, 0.6485], ["Hg", "3a", 0, 0, 0], ["F", "18f", 0.016, 0.2316, 0.4046], ["F", "18f", 0.0417, 0.2045, 0.8753]], "relaxed_in": "r²SCAN", "starting_structure": "a calculated one from the Alexandria database"}, "values": {"band_gap_eV": 0.0, "gap_of_one_spin_eV": 3.76, "sizes_of_the_largest_moments_within_atomic_spheres_μB": {"Ag": 0.43, "F": 0.15}}, "ground_state": {"method": "r²SCAN", "program": "dft", "energy_above_hull_meV_per_atom": 39, "band_gap_eV": 0.0, "band_gap_with_spin_orbit_eV": 0.0, "magnetic_order": "ferromagnetic"}, "notes_on_the_results": {"notes": ["It is a half-metal in HSE06: the majority spin has a gap of 3.76 eV, with the Fermi level about 1.5 eV above the gap's lower edge.", "In r²SCAN it is a half-metal too."]}, "run_times": {"this_property": ["HSE06 single point with band energies (19 atoms, 4×4×4 k-mesh, bands at 7 k-points, spin-polarised): 88 s on 16 vCPUs (AMD EPYC).", "HSE06 single point with band energies (19 atoms, 4×4×4 k-mesh, bands at 7 k-points, spin-polarised): 2.5 min on 32 vCPUs (Intel Xeon).", "PBEsol+U single point, 2 runs (19 atoms, 3×3×3 k-mesh, spin-polarised): 13 to 21 s each on 4 vCPUs (Intel Xeon).", "PBEsol+U search for the lowest filling of the orbitals (19 atoms, 3×3×3 k-mesh, spin-polarised, light settings): 80 s on 4 vCPUs (Intel Xeon).", "Together these used 1.8 vCPU-hours."]}}